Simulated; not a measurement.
{"formula": "YCoZn", "space_group": "C2/m", "property": "magnetic ordering temperature, exchange couplings and magnons", "method": {"name": "r²SCAN linear response, with a classical Monte Carlo", "program": "The DFT code and UppASD 6.0.2"}, "notes": ["These values belong to the calculated collinear order, which may well not be the real one, and another order would have others.", "The spins are turned slightly, with all the electrons free to relax, and the energy is mapped on E = −Σ J e·e over pairs of unit vectors, so a positive J favours parallel spins.", "The model leaves out anisotropy, which can hold a collinear order against a small gain.", "The Curie–Weiss temperature is much rougher than an ordering temperature, and can have the wrong sign where couplings compete.", "A coupling's neighbours are the number of such pairs that an atom of its first site has, on average.", "The remaining notes are on the crystal's structure and ground state.", "r²SCAN puts the magnetic metals Cr, Fe and Co too low in energy beside many of their compounds, so one that has been made can seem unstable, most of all where that element is among its competing phases.", "r²SCAN can give a metal moments that are too large, or that the real one lacks, and can choose the wrong order."], "caution": "Some of these results are doubtful; see the notes after them.", "values": {"curie_temperature_K": null, "mean_field_temperature_K": null, "curie_weiss_temperature_K": 780, "model_keeps_the_order": false, "magnon_bandwidth_meV": null, "mean_spins_with_what_they_induce_μB": {"Co": 0.91}, "chief_couplings": [{"pair": "Co–Co", "distance_Å": 2.31, "neighbours": 1, "J_meV": 147.0}, {"pair": "Co–Co", "distance_Å": 3.73, "neighbours": 2, "J_meV": 12.9}, {"pair": "Co–Co", "distance_Å": 4.31, "neighbours": 2, "J_meV": 1.8}, {"pair": "Co–Co", "distance_Å": 4.89, "neighbours": 2, "J_meV": 3.0}, {"pair": "Co–Co", "distance_Å": 5.0, "neighbours": 2, "J_meV": 2.5}, {"pair": "Co–Co", "distance_Å": 5.42, "neighbours": 4, "J_meV": 2.4}]}, "structure": {"cell": {"a": 9.936, "b": 4.311, "c": 6.924, "beta": 133.22}, "sites": [["Y", "4i", 0.054, 0, 0.3046], ["Co", "4i", 0.3522, 0, 0.2929], ["Zn", "4i", 0.3265, 0, 0.8961]], "relaxed_in": "r²SCAN", "starting_structure": "a calculated one from the Alexandria database"}, "ground_state": {"method": "r²SCAN", "program": "dft", "energy_above_hull_meV_per_atom": 86, "magnetic_order": "ferromagnetic", "kind_of_order_is_decided_in_this_method": false}, "notes_on_the_results": {"notes": ["In this calculation it is a metal. The moment on Y (0.34 μB) counts as induced, and not as a spin. Induced moments are by Hirshfeld's partitioning.", "All of one atom's couplings add up to: Co +202 meV. The model fades them out between 12 and 24 Å, and each sum is of the faded ones, though the chief couplings are given whole.", "Cooled in UppASD, the model ends in a spiral with a period of about 17 Å, 2.5 meV per spin below this order. That gain is 2.4% of the cooled state's energy. In that state the Co–Co pairs at 5.42 Å that are parallel in this order have a mean cosine of −0.31, and the Co–Co pairs at 6.92 Å that are parallel in this order have a mean cosine of −0.31.", "In a classical Monte Carlo (UppASD) the cooled state orders at 313 K, against 798 K in mean field. Since that state isn't the collinear order that was calculated, neither of its temperatures is given as a value. Couplings from small turns may not hold so far from the calculated order, so they suggest only that turning some spins would lower it. Moments this small change their size as they turn, which the model leaves out, so the temperatures may be wrong by a factor of two or more.", "The response is on a k-mesh of 972 points, with a smearing of 0.1 eV.", "A metal's distant couplings converge slowly. In our test on 142 metals of up to 16 atoms, by the force theorem, a k-mesh 1.5 times as fine, with the couplings faded out by 36 Å, changed the mean-field temperature by a median 1%. It changed those stiffnesses and magnon speeds that we would give as values by a median 3%, and one in ten by over 14%, and it reversed the order's stability against small turns in 9 of the metals.", "The remaining notes are on the crystal's structure and ground state.", "The magnetic order is undecided, since the lowest states are too close to rank with confidence."]}, "run_times": {"this_property": ["r²SCAN single point (6 atoms, 160 k-points, spin-polarised, light settings): 8 s on 4 vCPUs (AMD EPYC).", "r²SCAN single point with exchange couplings (6 atoms, 972 k-points, spin-polarised): 9.7 min on 8 vCPUs (Intel Xeon).", "UppASD, classical Heisenberg Monte Carlo temperature scan with the model's ground state (2 spins and 1,083 couplings per cell, supercells of some thousands of spins): 16 min on 2 vCPUs (AMD EPYC).", "Together these used 1.8 vCPU-hours."]}}